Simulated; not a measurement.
{"material": "amorphous Sn₆₇Zn₃₃ oxide", "family": "amorphous oxide semiconductors", "design": {"base": "Sn", "second": "Zn", "second_percent": 33, "third": null, "third_percent": 0, "fourth": null, "fourth_percent": 0}, "nominal_atomic_percent": {"O": 62.55, "Sn": 25.09, "Zn": 12.36}, "method": "One cell of this glass, which learned potentials quenched from the melt and DFT then relaxed. One cell's values scatter about the glass's. Springs kept the hot anions from pairing. So fast a quench leaves more disorder than a real glass has, and the composition may really crystallise or unmix. VASP then calculated the cells in r²SCAN+rVV10 at one k-point, without spin. A cell counts as relaxed if no force is over 0.15 eV/Å. A learned potential proposes how the ions follow a strain or a field, and directions in which it slides are pinned. That can leave one cell's modulus a fifth too high. The moduli are Voigt's averages, an upper bound. Neighbours are counted within 1.32 times the cation's usual distance to its three nearest anions, and their means are over the cations. The mean bond length averages each kind of bond's median. The formation energy is from the elements' crystals and molecules, whose runs had their own cutoff and k-meshes, with no correction. The electrons' responses are plain r²SCAN's. ε∞ is from our DFT code, by perturbation theory on a 3×3×3 mesh, with the cells as VASP had relaxed them. The ions' part of κ is VASP's, with Born charges from a finite field at one k-point. The spectrum is VASP's, of independent electrons on a 3×3×3 mesh, with the empty bands raised by HSE06's shift. Tauc's line is fitted where α is 30,000 to 200,000 per cm, and no gap is given where it ends well below the cells' lowest transitions. The index is at 633 nm, from our DFT code's ε∞, with that spectrum's dispersion.", "check_against_measurements": {"summary": "Against measurements on dense films and bulk glasses of oxides and oxynitrides, this method's mean error, and its root-mean-square error in a change, were: density 1% low and 5% (45 cases); Young's modulus 18% low and 21% (29 cases); index 1% high and 3% (34 cases); dielectric constant κ 3% low and 37% (76 cases); Tauc gap 13% low and 23% (31 cases, and 1 with no value). Over amorphous materials of all sorts, they were 1% high and 2% for 50 bond lengths, and 1% high and 13% for 53 coordination numbers. No formation energy or thermal conductivity was compared. Those cases had ε∞ from VASP's finite field at one k-point, so the index and κ with our DFT code's ε∞ haven't been compared with measurements.", "properties": {"density": {"bar": "met", "least_change_taken_as_resolved": "12%"}, "Young's modulus": {"bar": "missed, with an error in a change of 21% (23% among films), against a bar of 11% and 64% for predicting no change", "least_change_taken_as_resolved": "26%"}, "refractive index": {"bar": "missed, with an error in a change of 4.1% among films, against a bar of 3.5% and 19% for predicting no change", "least_change_taken_as_resolved": "7%"}, "dielectric constant κ": {"bar": "missed, with an error in a change of 37% (45% among films), against a bar of 15% and 90% for predicting no change", "least_change_taken_as_resolved": "57%"}, "mean bond length": {"bar": "missed, with an error in a change of 2.7% among films, against a bar of 2% and 22% for predicting no change", "least_change_taken_as_resolved": "4%"}, "mean coordination number": {"bar": "missed, with an error in a change of 13% (15% among films), against a bar of 10% and 69% for predicting no change", "least_change_taken_as_resolved": "17%"}}}, "atoms_in_the_cell": {"O": 62, "Sn": 25, "Zn": 12}, "density_g_per_cm3": 6.265, "youngs_modulus_gpa": 102.585, "mean_coordination": 5.27, "mean_bond_length_angstrom": 2.046, "formation_energy_ev_per_atom": -1.695, "static_dielectric_constant": 15.865, "refractive_index": 2.117, "bulk_modulus_gpa": 112.749, "shear_modulus_gpa": 38.041, "electronic_dielectric_constant": 4.249, "hse06_gap_between_levels_at_gamma_ev": 2.307, "failures": [], "structure_from_the_learned_potential": {"cubic_cell_side_angstrom": 10.81, "positions_angstrom": {"O": [[1.414, 6.859, 9.801], [4.211, 3.428, 1.826], [2.125, 2.681, 5.602], [1.627, 10.231, 4.388], [6.966, 8.638, 2.573], [1.073, 2.829, 10.731], [4.723, 4.832, 5.259], [8.736, 2.706, 10.687], [8.342, 0.561, 8.369], [5.771, 7.329, 4.968], [5.13, 9.895, 4.12], [0.598, 0.376, 1.515], [7.783, 8.572, 8.371], [6.318, 4.117, 0.323], [7.455, 1.115, 3.461], [10.518, 9.597, 6.787], [4.72, 1.812, 5.153], [5.558, 9.985, 6.91], [3.955, 4.101, 10.116], [6.111, 1.499, 1.415], [10.479, 4.578, 5.505], [5.52, 3.464, 7.591], [2.106, 5.43, 5.145], [4.643, 6.63, 10.317], [3.542, 1.022, 2.915], [7.562, 6.635, 0.186], [4.211, 8.758, 1.283], [6.74, 5.617, 8.744], [8.419, 3.62, 8.406], [0.285, 7.593, 4.226], [9.893, 7.56, 1.495], [6.14, 1.398, 9.501], [0.647, 5.169, 2.763], [3.348, 9.247, 9.542], [10.735, 1.454, 7.791], [1.086, 2.53, 2.823], [6.284, 9.364, 10.337], [3.075, 2.258, 8.073], [5.26, 7.539, 7.828], [9.329, 6.261, 8.829], [9.83, 5.036, 0.323], [0.535, 4.195, 8.408], [6.61, 3.507, 3.503], [3.039, 4.903, 7.663], [9.875, 9.021, 10.132], [7.72, 4.373, 5.641], [9.194, 3.003, 2.671], [8.197, 6.017, 3.541], [8.584, 10.76, 0.831], [2.866, 7.983, 6.462], [2.835, 10.633, 6.647], [3.185, 7.61, 3.78], [8.269, 7.028, 6.26], [3.617, 1.109, 0.074], [8.039, 9.774, 5.63], [9.697, 9.953, 3.186], [5.533, 6.209, 2.598], [2.867, 6.137, 1.363], [9.991, 1.496, 4.931], [1.449, 8.421, 1.4], [0.371, 7.162, 6.878], [7.771, 1.697, 6.194]], "Sn": [[7.796, 10.0, 3.694], [2.209, 3.573, 9.293], [4.664, 5.241, 1.072], [8.09, 10.059, 9.808], [2.877, 7.749, 0.044], [4.992, 8.2, 3.048], [8.058, 4.721, 10.189], [3.52, 0.13, 4.72], [9.425, 0.456, 6.606], [5.05, 2.461, 10.763], [8.113, 1.791, 1.507], [1.082, 5.358, 6.903], [1.128, 8.712, 5.675], [10.338, 6.866, 10.424], [3.924, 9.193, 7.658], [5.166, 2.182, 3.141], [6.389, 7.468, 9.586], [7.025, 2.206, 7.954], [6.477, 5.396, 4.355], [6.736, 8.403, 6.485], [3.921, 3.293, 6.392], [10.431, 9.523, 1.317], [1.141, 3.864, 4.255], [1.558, 6.934, 2.799], [8.372, 2.789, 4.55]], "Zn": [[4.846, 5.207, 8.515], [10.137, 2.639, 9.21], [3.75, 6.548, 5.398], [2.169, 1.5, 1.341], [0.002, 3.744, 1.442], [8.155, 5.312, 7.295], [9.538, 7.887, 7.614], [9.624, 6.319, 4.774], [8.064, 7.055, 1.988], [0.297, 0.722, 3.468], [1.662, 1.304, 7.152], [4.586, 10.263, 0.096]]}}, "structure_relaxed_by_dft": {"cubic_cell_side_angstrom": 10.793, "positions_angstrom": {"O": [[1.422, 6.814, 9.801], [4.202, 3.421, 1.84], [2.122, 2.674, 5.594], [1.621, 10.226, 4.396], [6.953, 8.612, 2.575], [1.078, 2.821, 10.716], [4.697, 4.816, 5.238], [8.721, 2.689, 10.671], [8.331, 0.559, 8.353], [5.759, 7.314, 4.965], [5.133, 9.874, 4.136], [0.586, 0.382, 1.49], [7.772, 8.554, 8.356], [6.317, 4.113, 0.33], [7.441, 1.113, 3.459], [10.493, 9.584, 6.764], [4.713, 1.811, 5.151], [5.569, 9.983, 6.93], [3.954, 4.108, 10.105], [6.098, 1.485, 1.407], [10.436, 4.556, 5.507], [5.503, 3.468, 7.59], [2.079, 5.416, 5.13], [4.643, 6.627, 10.31], [3.541, 1.001, 2.908], [7.574, 6.631, 0.178], [4.206, 8.747, 1.291], [6.739, 5.614, 8.727], [8.406, 3.609, 8.391], [0.27, 7.586, 4.214], [9.885, 7.543, 1.497], [6.139, 1.398, 9.484], [0.62, 5.155, 2.762], [3.344, 9.227, 9.534], [10.711, 1.455, 7.769], [1.098, 2.514, 2.821], [6.281, 9.351, 10.328], [3.065, 2.267, 8.072], [5.247, 7.521, 7.817], [9.335, 6.254, 8.791], [9.817, 5.021, 0.312], [0.526, 4.184, 8.399], [6.596, 3.501, 3.488], [3.023, 4.916, 7.65], [9.871, 9.003, 10.107], [7.686, 4.365, 5.643], [9.187, 2.996, 2.663], [8.181, 5.97, 3.52], [8.57, 10.73, 0.828], [2.878, 7.993, 6.436], [2.858, 10.64, 6.654], [3.165, 7.602, 3.779], [8.268, 7.03, 6.232], [3.614, 1.107, 0.066], [8.024, 9.769, 5.625], [9.685, 9.927, 3.186], [5.52, 6.198, 2.595], [2.858, 6.117, 1.369], [9.982, 1.512, 4.92], [1.45, 8.413, 1.397], [0.399, 7.164, 6.885], [7.744, 1.692, 6.168]], "Sn": [[7.78, 9.982, 3.688], [2.207, 3.592, 9.286], [4.658, 5.227, 1.072], [8.084, 10.041, 9.784], [2.877, 7.735, 0.053], [4.978, 8.185, 3.053], [8.047, 4.708, 10.167], [3.521, 0.128, 4.721], [9.406, 0.461, 6.584], [5.045, 2.46, 10.74], [8.103, 1.778, 1.505], [1.063, 5.347, 6.895], [1.126, 8.696, 5.659], [10.322, 6.853, 10.403], [3.925, 9.188, 7.654], [5.161, 2.166, 3.136], [6.386, 7.457, 9.575], [7.011, 2.209, 7.929], [6.456, 5.385, 4.348], [6.729, 8.393, 6.475], [3.915, 3.289, 6.387], [10.413, 9.507, 1.314], [1.108, 3.845, 4.254], [1.543, 6.914, 2.794], [8.358, 2.796, 4.541]], "Zn": [[4.833, 5.243, 8.484], [10.127, 2.625, 9.205], [3.734, 6.529, 5.397], [2.163, 1.496, 1.329], [0.002, 3.723, 1.437], [8.167, 5.313, 7.277], [9.537, 7.895, 7.592], [9.598, 6.322, 4.746], [8.051, 7.034, 1.987], [0.302, 0.714, 3.46], [1.657, 1.31, 7.139], [4.59, 10.252, 0.107]]}}, "run_times": ["melt and quench on the learned potential PET-MAD-S 1.6, 6 runs (99 to 101 atoms): 2,217 to 5,783 s each on 16 vCPUs (AMD EPYC, Intel Xeon).", "r²SCAN response to a field in our DFT code, 4 runs (99 to 101 atoms): 28 to 35 s each on one H100."]}